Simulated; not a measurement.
{"formula": "PbSO4", "space_group": "Pnma", "property": "relaxed structure and ground state", "method": {"name": "PBE", "program": "dft", "in_general": "The crystal is relaxed with density functional theory in a plane-wave PAW code, using PBE, a GGA functional, with spin. DFT starts from a learned potential's guess (PET-MAD or PET-OMat) where that lies near the starting structure, and from the starting structure too where the guess goes far. A few collinear magnetic orders are tried wherever a moment survives, and the relaxation keeps the starting symmetry unless such an order lowers it. All this is at 0 K, for perfectly ordered crystals, without zero-point energy, spin–orbit coupling, a Hubbard U or long-range dispersion forces.", "caveats": ["Spin–orbit coupling, which is left out, may narrow this gap. In our tests on 186 insulators with lead, pooled over methods from PBE and r²SCAN to hybrids and G₀W₀, it took 0.3 eV off the gap in the median, and up to 1.4."]}, "structure": {"cell": {"a": 8.583, "b": 5.535, "c": 7.143}, "sites": [["Pb", "4c", 0.2001, 0.25, 0.177], ["S", "4c", 0.064, 0.25, 0.6795], ["O", "4c", 0.1933, 0.25, 0.5384], ["O", "4c", 0.4076, 0.25, 0.9069], ["O", "8d", 0.0815, 0.0284, 0.8014]], "relaxed_in": "PBE", "starting_structure": "a measured one from the Crystallography Open Database", "before_relaxation": {"space_group": "Pnma", "cell": {"a": 8.48, "b": 5.398, "c": 6.958}, "sites": [["Pb", "4c", 0.1878, 0.25, 0.1672], ["S", "4c", 0.0638, 0.25, 0.6837], ["O", "4c", 0.1928, 0.25, 0.5474], ["O", "4c", 0.4079, 0.25, 0.9047], ["O", "8d", 0.0809, 0.0253, 0.809]]}}, "values": {"volume_Å3_per_atom": 14.14, "density_g_per_cm3": 5.94, "formation_energy_eV_per_atom": -1.423, "band_gap_eV": 4.01, "least_direct_gap_eV": 4.19, "magnetic_order": "none"}, "measured": ["Measured at an unlisted temperature: a = 8.480 Å, b = 5.398 Å and c = 6.958 Å (Antao, American Mineralogist, 2012; COD 9015524). The relaxed volume is 6.5% larger. In the measured cell, the relaxed fractional coordinates put every atom within 0.13 Å of its measured place."], "notes_on_the_results": {"notes": ["Relaxed PbSO₄: space group Pnma, 24 atoms in the primitive cell, 14.14 Å³ per atom, 5.94 g/cm³", "Neighbours: Pb has 10 O at 2.58 to 3.12 Å [2 more O at 3.35 Å]. S has 4 O (1 at 1.48, 1 at 1.50 and 2 at 1.51 Å). O1 has 1 S at 1.50 Å and 3 Pb (1 at 2.58 and 2 at 3.08 Å). O2 has 1 S at 1.48 Å and 1 Pb at 2.63 Å (S–O–Pb 157°). O3 has 1 S at 1.51 Å and 2 Pb at 2.58 and 2.87 Å. The shortest Pb–S distance is 3.43 Å.", "Formation energy: −1.423 eV per atom, from fcc Pb (space group Fm-3m), orthorhombic S₈ (space group Fddd) and O₂ molecules.", "Magnetism: no moments survive from a start with parallel spins.", "Band gap (PBE): 4.01 eV, indirect, from a point near k = (0, 0.28, 0) to the zone-boundary point k = (0, 0.5, 0.5). The least direct gap is 4.19 eV, at the zone-boundary point k = (0, 0.5, 0.5). Spin–orbit coupling, which is left out, may narrow this gap. In our tests on 186 insulators with lead, pooled over methods from PBE and r²SCAN to hybrids and G₀W₀, it took 0.3 eV off the gap in the median, and up to 1.4. Here k is in the reciprocal axes of the conventional cell."]}, "run_times": {"this_calculation": ["PBE single point (24 atoms, 36 k-points, spin-polarised): 17 s on 4 vCPUs (AMD EPYC).", "PBE relaxation (24 atoms, 36 k-points, 17 steps): 2.8 min on 4 vCPUs (Intel Xeon).", "PBE relaxation (24 atoms, 120 k-points, 2 steps): 7 s on 16 vCPUs (AMD EPYC).", "PBE single point with band energies (24 atoms, 36 k-points, bands at 57 k-points): 5 s on 16 vCPUs (AMD EPYC).", "PBE single point with band energies (24 atoms, 36 k-points, bands at 24 k-points): 12 s on 4 vCPUs (AMD EPYC).", "Together these used 16 vCPU-minutes."]}}